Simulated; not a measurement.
{"series": "Responses to fields and strains: GaN with 24 Sc on cation sites, in a cell of 48 formula units, as a film", "what_changes": "the strain", "about": "These values are gathered from the members' own records, and the series may have further members that aren't given here. A pair of members is compared in the methods that have both. The methods disagree on it if two put it in opposite orders, each by more than any stated margin, and it's otherwise too close to tell if one is within that margin. Signs are counted likewise. A percentage is null where the mean size is within the margin. Agreement between methods doesn't show that they're right.", "quantities": [{"quantity": "the wurtzite phase's static permittivity along c", "methods_and_checks": ["DFT, for one domain at 0 K, from structures that the learned potential PET-MAD proposed. Each functional has its own relaxations. Against measurements, the static permittivity of stress-free cells in r²SCAN+rVV10 had errors of +0 to +1% (2 values) in GaN."], "members": [{"member": "-3%", "r²SCAN+rVV10": 12.81, "r²SCAN": 12.79, "PBEsol": 13.51, "LDA": 13.35}, {"member": "-2%", "r²SCAN+rVV10": 13.51, "r²SCAN": 13.43, "PBEsol": 14.23, "LDA": 14.13}, {"member": "-1%", "r²SCAN+rVV10": 14.41, "r²SCAN": 14.26, "PBEsol": 15.19, "LDA": 15.19}, {"member": "0%", "r²SCAN+rVV10": 15.6, "r²SCAN": 15.33, "PBEsol": 16.47, "LDA": 16.61}, {"member": "1%", "r²SCAN+rVV10": 17.17, "r²SCAN": 16.75, "PBEsol": 18.21, "LDA": 18.52}, {"member": "2%", "r²SCAN+rVV10": 19.36, "r²SCAN": 18.67, "PBEsol": 20.66, "LDA": 21.35}, {"member": "3%", "r²SCAN+rVV10": 22.72, "r²SCAN": 21.47, "PBEsol": 24.58, "LDA": 25.98}], "agreement": {"margin": 0.05, "all methods": {"on_each_member's_sign": {"agree": 7, "disagree": 0}, "on_each_pair's_order": {"agree": 21, "disagree": 0}}, "r²SCAN against r²SCAN+rVV10": {"on_each_member's_sign": {"agree": 7, "disagree": 0}, "on_each_pair's_order": {"agree": 21, "disagree": 0}, "mean_difference": -0.411, "mean_absolute_difference_as_percent_of_the_mean_size": 2.5, "mean_absolute_difference_in_changes_between_members_as_percent_of_their_mean_size": 11.7}, "PBEsol against r²SCAN+rVV10": {"on_each_member's_sign": {"agree": 7, "disagree": 0}, "on_each_pair's_order": {"agree": 21, "disagree": 0}, "mean_difference": 1.04, "mean_absolute_difference_as_percent_of_the_mean_size": 6.3, "mean_absolute_difference_in_changes_between_members_as_percent_of_their_mean_size": 11.1}, "LDA against r²SCAN+rVV10": {"on_each_member's_sign": {"agree": 7, "disagree": 0}, "on_each_pair's_order": {"agree": 21, "disagree": 0}, "mean_difference": 1.36, "mean_absolute_difference_as_percent_of_the_mean_size": 8.3, "mean_absolute_difference_in_changes_between_members_as_percent_of_their_mean_size": 26.0}}}, {"quantity": "the wurtzite phase's e33, in C/m²", "methods_and_checks": ["DFT, for one domain at 0 K, from structures that the learned potential PET-MAD proposed. Each functional has its own relaxations. This quantity wasn't checked against measurements in GaN."], "members": [{"member": "-3%", "r²SCAN+rVV10": 1.37, "r²SCAN": 1.22, "PBEsol": 1.33, "LDA": 1.54}, {"member": "-2%", "r²SCAN+rVV10": 1.79, "r²SCAN": 1.61, "PBEsol": 1.75, "LDA": 2.0}, {"member": "-1%", "r²SCAN+rVV10": 2.25, "r²SCAN": 2.05, "PBEsol": 2.23, "LDA": 2.52}, {"member": "0%", "r²SCAN+rVV10": 2.75, "r²SCAN": 2.52, "PBEsol": 2.76, "LDA": 3.08}, {"member": "1%", "r²SCAN+rVV10": 3.26, "r²SCAN": 3.03, "PBEsol": 3.3, "LDA": 3.62}, {"member": "2%", "r²SCAN+rVV10": 3.75, "r²SCAN": 3.53, "PBEsol": 3.85, "LDA": 4.16}, {"member": "3%", "r²SCAN+rVV10": 4.26, "r²SCAN": 4.03, "PBEsol": 4.44, "LDA": 4.73}], "agreement": {"margin": 0.015, "all methods": {"on_each_member's_sign": {"agree": 7, "disagree": 0}, "on_each_pair's_order": {"agree": 21, "disagree": 0}}, "r²SCAN against r²SCAN+rVV10": {"on_each_member's_sign": {"agree": 7, "disagree": 0}, "on_each_pair's_order": {"agree": 21, "disagree": 0}, "mean_difference": -0.206, "mean_absolute_difference_as_percent_of_the_mean_size": 7.4, "mean_absolute_difference_in_changes_between_members_as_percent_of_their_mean_size": 2.7}, "PBEsol against r²SCAN+rVV10": {"on_each_member's_sign": {"agree": 7, "disagree": 0}, "on_each_pair's_order": {"agree": 21, "disagree": 0}, "mean_difference": 0.0329, "mean_absolute_difference_as_percent_of_the_mean_size": 2.2, "mean_absolute_difference_in_changes_between_members_as_percent_of_their_mean_size": 7.4}, "LDA against r²SCAN+rVV10": {"on_each_member's_sign": {"agree": 7, "disagree": 0}, "on_each_pair's_order": {"agree": 21, "disagree": 0}, "mean_difference": 0.317, "mean_absolute_difference_as_percent_of_the_mean_size": 11.4, "mean_absolute_difference_in_changes_between_members_as_percent_of_their_mean_size": 10.2}}}, {"quantity": "the wurtzite phase's d33 with its plane clamped, in pm/V", "methods_and_checks": ["DFT, for one domain at 0 K, from structures that the learned potential PET-MAD proposed. Each functional has its own relaxations. This quantity wasn't checked against measurements in GaN."], "members": [{"member": "-3%", "r²SCAN+rVV10": 5.9, "r²SCAN": 5.09, "PBEsol": 5.94, "LDA": 6.85}, {"member": "-2%", "r²SCAN+rVV10": 8.81, "r²SCAN": 7.63, "PBEsol": 8.99, "LDA": 10.4}, {"member": "-1%", "r²SCAN+rVV10": 12.91, "r²SCAN": 11.2, "PBEsol": 13.44, "LDA": 15.58}, {"member": "0%", "r²SCAN+rVV10": 18.4, "r²SCAN": 16.06, "PBEsol": 19.7, "LDA": 22.34}, {"member": "1%", "r²SCAN+rVV10": 24.57, "r²SCAN": 22.25, "PBEsol": 27.12, "LDA": 28.69}, {"member": "2%", "r²SCAN+rVV10": 29.92, "r²SCAN": 28.28, "PBEsol": 33.58, "LDA": 33.35}, {"member": "3%", "r²SCAN+rVV10": 33.84, "r²SCAN": 32.93, "PBEsol": 38.75, "LDA": 36.82}], "agreement": {"margin": 0.05, "all methods": {"on_each_member's_sign": {"agree": 7, "disagree": 0}, "on_each_pair's_order": {"agree": 21, "disagree": 0}}, "r²SCAN against r²SCAN+rVV10": {"on_each_member's_sign": {"agree": 7, "disagree": 0}, "on_each_pair's_order": {"agree": 21, "disagree": 0}, "mean_difference": -1.56, "mean_absolute_difference_as_percent_of_the_mean_size": 8.1, "mean_absolute_difference_in_changes_between_members_as_percent_of_their_mean_size": 5.8}, "PBEsol against r²SCAN+rVV10": {"on_each_member's_sign": {"agree": 7, "disagree": 0}, "on_each_pair's_order": {"agree": 21, "disagree": 0}, "mean_difference": 1.88, "mean_absolute_difference_as_percent_of_the_mean_size": 9.8, "mean_absolute_difference_in_changes_between_members_as_percent_of_their_mean_size": 17.1}, "LDA against r²SCAN+rVV10": {"on_each_member's_sign": {"agree": 7, "disagree": 0}, "on_each_pair's_order": {"agree": 21, "disagree": 0}, "mean_difference": 2.81, "mean_absolute_difference_as_percent_of_the_mean_size": 14.6, "mean_absolute_difference_in_changes_between_members_as_percent_of_their_mean_size": 10.9}}}, {"quantity": "the wurtzite phase's thickness coupling kt², in %", "methods_and_checks": ["DFT, for one domain at 0 K, from structures that the learned potential PET-MAD proposed. Each functional has its own relaxations. This quantity wasn't checked against measurements in GaN."], "members": [{"member": "-3%", "r²SCAN+rVV10": 6.7, "r²SCAN": 5.2, "PBEsol": 6.2, "LDA": 8.2}, {"member": "-2%", "r²SCAN+rVV10": 11.7, "r²SCAN": 9.4, "PBEsol": 11.1, "LDA": 14.3}, {"member": "-1%", "r²SCAN+rVV10": 18.6, "r²SCAN": 15.4, "PBEsol": 18.2, "LDA": 22.6}, {"member": "0%", "r²SCAN+rVV10": 26.8, "r²SCAN": 23.0, "PBEsol": 27.1, "LDA": 31.9}, {"member": "1%", "r²SCAN+rVV10": 34.5, "r²SCAN": 31.3, "PBEsol": 35.7, "LDA": 38.8}, {"member": "2%", "r²SCAN+rVV10": 39.6, "r²SCAN": 37.7, "PBEsol": 41.4, "LDA": 42.3}, {"member": "3%", "r²SCAN+rVV10": 41.7, "r²SCAN": 41.1, "PBEsol": 44.1, "LDA": 43.1}], "agreement": {"margin": 0.15, "all methods": {"on_each_member's_sign": {"agree": 7, "disagree": 0}, "on_each_pair's_order": {"agree": 21, "disagree": 0}}, "r²SCAN against r²SCAN+rVV10": {"on_each_member's_sign": {"agree": 7, "disagree": 0}, "on_each_pair's_order": {"agree": 21, "disagree": 0}, "mean_difference": -2.36, "mean_absolute_difference_as_percent_of_the_mean_size": 9.2, "mean_absolute_difference_in_changes_between_members_as_percent_of_their_mean_size": 8.1}, "PBEsol against r²SCAN+rVV10": {"on_each_member's_sign": {"agree": 7, "disagree": 0}, "on_each_pair's_order": {"agree": 21, "disagree": 0}, "mean_difference": 0.6, "mean_absolute_difference_as_percent_of_the_mean_size": 4.0, "mean_absolute_difference_in_changes_between_members_as_percent_of_their_mean_size": 8.6}, "LDA against r²SCAN+rVV10": {"on_each_member's_sign": {"agree": 7, "disagree": 0}, "on_each_pair's_order": {"agree": 21, "disagree": 0}, "mean_difference": 3.09, "mean_absolute_difference_as_percent_of_the_mean_size": 12.0, "mean_absolute_difference_in_changes_between_members_as_percent_of_their_mean_size": 10.2}}}, {"quantity": "the wurtzite phase's C33, in GPa", "methods_and_checks": ["DFT, for one domain at 0 K, from structures that the learned potential PET-MAD proposed. Each functional has its own relaxations. Against measurements, the stiffness of stress-free cells in r²SCAN+rVV10 had errors of −2 to +5% (5 values) in GaN."], "members": [{"member": "-3%", "r²SCAN+rVV10": 233.0, "r²SCAN": 239.0, "PBEsol": 223.0, "LDA": 224.0}, {"member": "-2%", "r²SCAN+rVV10": 203.0, "r²SCAN": 211.0, "PBEsol": 194.0, "LDA": 192.0}, {"member": "-1%", "r²SCAN+rVV10": 175.0, "r²SCAN": 183.0, "PBEsol": 166.0, "LDA": 162.0}, {"member": "0%", "r²SCAN+rVV10": 150.0, "r²SCAN": 157.0, "PBEsol": 140.0, "LDA": 138.0}, {"member": "1%", "r²SCAN+rVV10": 133.0, "r²SCAN": 136.0, "PBEsol": 122.0, "LDA": 126.0}, {"member": "2%", "r²SCAN+rVV10": 125.0, "r²SCAN": 125.0, "PBEsol": 115.0, "LDA": 125.0}, {"member": "3%", "r²SCAN+rVV10": 126.0, "r²SCAN": 122.0, "PBEsol": 114.0, "LDA": 128.0}], "agreement": {"margin": 1.5, "all methods": {"on_each_member's_sign": {"agree": 7, "disagree": 0}, "on_each_pair's_order": {"agree": 18, "disagree": 2, "too_close_to_tell": 1}}, "r²SCAN against r²SCAN+rVV10": {"on_each_member's_sign": {"agree": 7, "disagree": 0}, "on_each_pair's_order": {"agree": 20, "disagree": 0, "too_close_to_tell": 1}, "mean_difference": 4.0, "mean_absolute_difference_as_percent_of_the_mean_size": 3.1, "mean_absolute_difference_in_changes_between_members_as_percent_of_their_mean_size": 10.8}, "PBEsol against r²SCAN+rVV10": {"on_each_member's_sign": {"agree": 7, "disagree": 0}, "on_each_pair's_order": {"agree": 20, "disagree": 0, "too_close_to_tell": 1}, "mean_difference": -10.1, "mean_absolute_difference_as_percent_of_the_mean_size": 6.2, "mean_absolute_difference_in_changes_between_members_as_percent_of_their_mean_size": 2.5}, "LDA against r²SCAN+rVV10": {"on_each_member's_sign": {"agree": 7, "disagree": 0}, "on_each_pair's_order": {"agree": 18, "disagree": 1, "too_close_to_tell": 2}, "mean_difference": -7.14, "mean_absolute_difference_as_percent_of_the_mean_size": 4.7, "mean_absolute_difference_in_changes_between_members_as_percent_of_their_mean_size": 14.0}}}]}